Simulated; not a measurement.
{"formula": "Rb2BaPa2S7", "space_group": "I4/mmm", "property": "electric field gradients and quadrupole couplings", "method": {"name": "r²SCAN+rVV10", "program": "dft", "known_error": "In our tests on 74 crystals, 83 quadrupole couplings of various elements lay typically 10% from the measured ones, and within 25% four times in five, though small ones can be far off."}, "notes": ["The gradients are for atoms at rest. Vzz is the tensor's principal value of largest size. A coupling is the size of eQVzz/h, for the isotope's tabulated quadrupole moment Q (Stone, IAEA, INDC(NDS)-0833, 2021). A site's number counts its element's sites in the structure's order. The gradients are calculated with harder PAW data than usual, which can change the gradients at elements other than Pa by about a tenth.", "Spin–orbit coupling is left out, which can move the gradients at and beside Pa. In our tests it moved some heavy elements' by next to nothing, and Bi's in Bi₂Se₃ by over half.", "The remaining notes are on the crystal's structure and ground state.", "Few compounds of Pa have been made, so a missing competing phase is likelier than usual.", "The gap in r²SCAN+rVV10 is typically 20 to 30% too narrow, by our tests.", "With spin–orbit coupling a gap in r²SCAN+rVV10 is usually too narrow, so it needn't be nearer the real one than the gap without."], "values": {"sites": {"Rb": {"Vzz_1e21_V_per_m2": -0.81, "asymmetry": 0.0, "isotope": "87Rb", "quadrupole_coupling_size_MHz": 2.61, "highest_NQR_line_MHz": 1.31}, "Ba": {"Vzz_1e21_V_per_m2": -0.23, "asymmetry": 0.0, "isotope": "137Ba", "quadrupole_coupling_size_MHz": 1.32, "highest_NQR_line_MHz": 0.659}, "Pa": {"Vzz_1e21_V_per_m2": -9.02, "asymmetry": 0.0, "Vzz_axis": "along c (towards a neighbouring S)"}, "S1": {"Vzz_1e21_V_per_m2": 0.112, "asymmetry": 0.0, "isotope": "33S", "quadrupole_coupling_size_MHz": 0.187, "highest_NQR_line_MHz": 0.094}, "S2": {"Vzz_1e21_V_per_m2": -4.37, "asymmetry": 0.0, "isotope": "33S", "quadrupole_coupling_size_MHz": 7.33, "highest_NQR_line_MHz": 3.67}, "S3": {"Vzz_1e21_V_per_m2": 1.95, "asymmetry": 0.48, "isotope": "33S", "quadrupole_coupling_size_MHz": 3.28, "highest_NQR_line_MHz": 1.7}}}, "structure": {"cell": {"a": 5.242, "c": 26.787}, "sites": [["Rb", "4e", 0, 0, 0.1853], ["Ba", "2a", 0, 0, 0], ["Pa", "4e", 0, 0, 0.4012], ["S", "2b", 0, 0, 0.5], ["S", "4e", 0, 0, 0.3087], ["S", "8g", 0, 0.5, 0.0875]], "relaxed_in": "r²SCAN+rVV10", "starting_structure": "a calculated one from the Alexandria database"}, "ground_state": {"method": "r²SCAN+rVV10", "program": "dft", "energy_above_hull_meV_per_atom": 10, "magnetic_order": "none"}, "run_times": {"this_property": ["r²SCAN+rVV10 single point with electric field gradients (12 atoms, 100 k-points, 800 eV cutoff): 64 s on 16 vCPUs (Intel Xeon)."]}}